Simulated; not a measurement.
{"formula": "GdRuO4", "space_group": "C2/c", "property": "band gap and magnetic moments under pressure", "method": {"name": "r²SCAN, from cells of slightly less and more volume with the shape and atoms relaxed, at 0 K", "program": "dft", "known_error": "In our tests of r²SCAN on nine mostly stiff crystals without moments, the gap's dE/d ln V was on average 1.0 eV from the measured one and its dE/dP 7 meV per GPa, though a soft crystal's error per GPa can be many times that, and those tests say nothing of a magnet's slopes."}, "notes": ["The remaining notes are on the crystal's structure and ground state.", "r²SCAN can choose the wrong magnetic order, or give one to a crystal that really has none."], "caution": "The crystal's structure or ground state is in some doubt; see the notes after the results.", "values": {"gap_slope_with_pressure_meV_per_GPa": -9.1, "gap_slope_with_log_volume_eV": 1.45, "least_direct_gap_slope_with_log_volume_eV": 1.3, "log_moment_slope_with_log_volume": 0.07, "hydrostatic_bulk_modulus_GPa": 160}, "structure": {"cell": {"a": 6.791, "b": 10.847, "c": 5.009, "beta": 127.02}, "sites": [["Gd", "4e", 0, 0.1361, 0.25], ["Ru", "4e", 0, 0.5835, 0.25], ["O", "8f", 0.146, 0.2976, 0.6566], ["O", "8f", 0.2325, 0.4611, 0.2269]], "relaxed_in": "r²SCAN", "starting_structure": "a calculated one from the Open Quantum Materials Database"}, "ground_state": {"method": "r²SCAN", "program": "dft", "energy_above_hull_meV_per_atom": 51, "band_gap_eV": 0.89, "magnetic_order": "antiferromagnetic"}, "notes_on_the_results": {"notes": ["With 2% less and more volume (steps of 0.02 in ln V), and the shape and atoms relaxed, in the same magnetic order, the pressure changes by +3.35 and −3.04 GPa, which is a bulk modulus of 160 GPa. Each 1% of volume changes a by 0.31%, b by 0.51% and c by 0.21%, and the angles too.", "The r²SCAN gap changes by −29 meV when squeezed and by +29 meV when stretched, so dE/d ln V is 1.45 eV and dE/dP is −9.1 meV per GPa.", "The least direct gap changes by −25 meV when squeezed and by +26 meV when stretched, so its dE/d ln V is 1.30 eV and its dE/dP is −8.1 meV per GPa.", "The integral of the spin density's size, which is 1.64 μB per atom, changes by −0.14% when squeezed and by +0.13% when stretched, so d ln m/d ln V is 0.07.", "The remaining notes are on the crystal's structure and ground state.", "The crystal lies 51 meV per atom above another structure of this formula, one built by analogy with a form of SmRuO₄, in space group P2_1/c.", "In its magnetic order, a distortion shifts atoms by up to 0.01 Å, which is averaged out in the structure that is given.", "Without a U, the gap in r²SCAN of a compound with moments on an open d shell can be several times too narrow.", "The ground state leaves out spin–orbit coupling, which is strong on Ru, and can change or remove the moments, and with them the order and any gap."]}, "run_times": {"this_property": ["r²SCAN relaxation in a fixed cell, 9 runs (24 atoms, 144 k-points, spin-polarised): from 34 s (4 steps) to 2.0 min (6 steps) on 16 vCPUs (AMD EPYC), summing to 11 min.", "r²SCAN single point with band energies, 3 runs (24 atoms, 144 k-points, bands at 67 k-points, spin-polarised): 29 to 47 s each on 16 vCPUs (AMD EPYC), summing to 2.0 min.", "Together these used 3.5 vCPU-hours."]}}